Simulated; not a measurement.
{"property": "hyperfine couplings of a paramagnetic defect, as ESR and ENDOR would see them", "host": "silicon", "formula": "Si", "defect": "an interstitial C", "symbol": "C_i", "charge": -1, "spin_S": "1/2", "method": "Every coupling is calculated by DFT, and not measured, in the plane-wave PAW program VASP 6.6.1 (a patched build), with the tensors as in Szász, Hornos, Marsman and Gali (Phys. Rev. B 88, 075202). Each is under its method's name: the screened hybrid HSE06; DD-PBE0, an unscreened hybrid with a share of 1/ε∞ = 0.089 of exact exchange (with ε∞ from HSE06 in our DFT code); the meta-GGA r²SCAN; or the GGA PBEsol. With less exact exchange a trapped carrier tends to spread further. The cell has 216 sites, on r²SCAN's lattice from our DFT code, with the Γ point alone, a cutoff of 400 eV and the PAW files C and Si_GW. The starting structure and the spin came from an earlier search over sites, shapes and spins, in r²SCAN and HSE06 in our DFT code. HSE06 relaxed it at that spin, aiming at forces under 0.05 eV/Å. Each method was then made self-consistent at that one structure and spin, from HSE06's orbitals. To show the one k-point's error, which is probably smaller in the hybrids, PBEsol was also run on a 2×2×2 Monkhorst–Pack mesh. The contact term includes VASP's perturbative term for the core's polarisation at C, which VASP finds with a GGA's potential in every method. It leaves out the frozen core's polarisation at Si. The calculation is scalar-relativistic, with no spin–orbit coupling, and so has no g shift and no orbital term. It has no vibrations either. Nuclear spins, moments and abundances are from EasySpin's table, after Stone (IAEA INDC(NDS)-0658 and 0650).", "lab_check": "For nuclei other than transition-metal guests' own, the method passed its check against 73 measured couplings of 45 centres: HSE06's median error in a coupling's size was 7%, with 65 within 30%. DD-PBE0's was 7%, r²SCAN's 10% and PBEsol's 19%. HSE06's median error in 16 measured quadrupole couplings' sizes was 8%, and 58 of 71 centres had the point group of their source's model. Signs weren't checked, and many of the measured values were read from abstracts or from others' tables. Another 8 measured centres have no finished calculation.", "known_error": "In tests in HSE06 on a few centres, the largest coupling of the atom with the most spin changed by up to 7% in a cell twice as large (5 centres, in SiC, AlN, Si₃N₄ and HfO₂), by up to 3% with a higher cutoff and finer grids (9 centres), and by under 1% when relaxed further (10). In the first two of those tests, weaker couplings changed by up to 11% and 6%. All of those were at the Γ point. For five more centres in smaller cells of InGaZnO₄, In₂O₃ and ZnO, three of them at a mean-value point, the higher cutoff and finer grids changed none by over 4%. In narrower gaps the spin reaches further, and the errors are larger: for Se⁺ in Si, in PBEsol, 512 sites on a mesh changed the nearest Si's coupling by about 20%, and a weaker one by over a factor of two. Each PAW file was tested on a few small radicals or free ions, against all-electron X2C in PySCF in the same functional, with the coupling's operator by our own code. Each isotope below has VASP's error in a for the worst test with s-like spin, and for the worst with pure p or d spin, whose a comes from polarisation alone, where there was such a test. Those errors are percentages of the all-electron HSE06 value, and a positive one lies on the side away from zero. With p or d spin, much of r²SCAN's and PBEsol's difference from HSE06 in a is this error in the core's treatment, so b and the atoms' spins compare the functionals more fairly. The field gradients weren't tested in that way. Quadrupole couplings of B, Zn, Ga, Ge and In may be somewhat off. Searching 61 defects again, with three times the random moves, found a lower state at 7 of their 183 stable charges (4%).", "definitions": "Couplings are for H = S·A·I, with the state's whole spin S, and include the sign of the isotope's magnetic moment. The isotropic part a is the contact term. The axial part b is half of the dipolar principal value of largest size, so an axial tensor has a + 2b along its axis and a − b across it. At g = 2, 28.0 MHz splits a line by 1 mT. Vzz is the electric field gradient's principal value of largest size, and η is |Vxx − Vyy|/|Vzz|. In the methods other than HSE06, b and Vzz are from the principal values whose axes lie nearest to HSE06's. An atom's spin is the net spin, in electrons, of all the space that is nearer to it than to any other atom, so a vacancy's is shared among its neighbours. The parts by angular momentum are those within its PAW sphere, which misses much of a diffuse orbital and can take in some of a neighbour's. Places are in Å from the defect's middle. They and the axes are in the Cartesian frame of the primitive cell below. A small v is a vacancy.", "structure_in_HSE06": {"in_words": "One C lies between the sites, with 3 Si at 1.76 to 1.81 Å.", "atoms_as_element_x_y_z_spin": ["C 0.00 0.00 0.00 0.01", "Si -0.20 0.21 1.74 0.39", "Si 1.23 -1.22 -0.51 0.02", "Si -1.21 1.22 -0.56 0.02", "Si 0.00 -2.76 -1.75 0.01", "Si 2.77 0.01 -1.75 0.01", "Si -2.77 -0.01 -1.77 0.01", "Si 0.02 2.78 -1.76 0.01"]}, "spin_on_all_atoms_by_element": {"HSE06": {"C": 0.01, "Si": 0.98}, "DD-PBE0": {"C": 0.01, "Si": 0.99}, "r²SCAN": {"C": 0.02, "Si": 0.98}, "PBEsol": {"C": 0.01, "Si": 0.99}, "PBEsol on the mesh": {"C": 0.02, "Si": 0.98}}, "isotopes": {"¹³C": {"I": "1/2", "γ/2π_MHz/T": 10.708, "natural_abundance_percent": 1.07, "tests_on_radicals": {"with s-like spin": {"all_electron_a_in_HSE06_MHz": 288, "VASP's_error_percent": {"HSE06": 1, "r²SCAN": 9, "PBEsol": 5}}, "with pure p spin": {"all_electron_a_in_HSE06_MHz": 83.2, "VASP's_error_percent": {"HSE06": 5, "r²SCAN": 40, "PBEsol": 19}}, "VASP's_error_in_b_in_HSE06_percent": 3}}, "²⁹Si": {"I": "1/2", "γ/2π_MHz/T": -8.465, "natural_abundance_percent": 4.6832, "tests_on_radicals": {"with s-like spin": {"all_electron_a_in_HSE06_MHz": -416, "VASP's_error_percent": {"HSE06": 1, "r²SCAN": -5, "PBEsol": 2}}, "with pure p spin": {"all_electron_a_in_HSE06_MHz": -145, "VASP's_error_percent": {"HSE06": 3, "r²SCAN": -15, "PBEsol": 8}}, "VASP's_error_in_b_in_HSE06_percent": -1}}}, "about_the_shells": "No symmetry was imposed on the runs. The approximate point group has those of the crystal's operations that keep the nearby atoms within 0.07 Å (0.2 Å in a flexible network, if its bonds match), and the main spins and their couplings within 15%, in HSE06 or on a mesh if one was run. Spins and tensors are averaged over it, since the supercell and its k-point often have less symmetry than the defect. Where they split like nuclei by more than that, the group found is too low. A shell is the nuclei of one element that lie about as far from the defect's middle and whose principal values match within about 5% of the largest, by symmetry or by chance. Its values are their mean, and its place, neighbours and axis are those of one of them. Only the defect's own atoms, those with the most spin and the most strongly coupled are given, and none that lies nearly as close to the defect's image in the next cell. The values are for one frozen structure, whose spin can be gathered on fewer atoms than ESR finds. A real centre that hops or tunnels between like distortions shows their average, and one on another of the host's sites may differ.", "approximate_point_group": "Cs", "shells": [{"nucleus": "¹³C", "count": 1, "role": "the defect's own", "caution": "Some of these results are doubtful; see the notes after them.", "place_Å": "0.00 0.00 0.00", "from_the_nearest_atom_with_the_most_spin_Å": 1.76, "neighbours": "3 Si at 1.76 to 1.81 Å", "spin_on_each_atom": {"HSE06": 0.014, "DD-PBE0": 0.012, "r²SCAN": 0.017, "PBEsol": 0.01, "PBEsol on the mesh": 0.017}, "spin_in_its_sphere_in_HSE06": {"s": 0.001, "p": 0.005}, "isotropic_a_MHz": {"HSE06": 4.78, "DD-PBE0": 4.35, "r²SCAN": 10.8, "PBEsol": 2.73, "PBEsol on the mesh": 4.59}, "core's_part_of_a_in_HSE06_MHz": -0.99, "axial_b_MHz": {"HSE06": 2.0, "DD-PBE0": 1.69, "r²SCAN": 1.78, "PBEsol": 1.14, "PBEsol on the mesh": 1.75}, "principal_values_in_HSE06_MHz": [8.77, 3.16, 2.4], "axis_of_b_in_HSE06": "0.71 -0.71 -0.07", "notes_on_the_results": {"caution": ["Between the one k-point and the mesh, PBEsol differs by over a third in this shell's largest hyperfine coupling, so every method is rough there."]}}, {"nucleus": "²⁹Si", "count": 1, "role": "the one with the most spin in HSE06", "place_Å": "-0.20 0.21 1.74", "neighbours": "1 C at 1.76 Å and 2 Si at 2.28 Å", "spin_on_each_atom": {"HSE06": 0.387, "DD-PBE0": 0.34, "r²SCAN": 0.375, "PBEsol": 0.268, "PBEsol on the mesh": 0.299}, "spin_in_its_sphere_in_HSE06": {"s": 0.016, "p": 0.128, "d": 0.002}, "isotropic_a_MHz": {"HSE06": -124, "DD-PBE0": -101, "r²SCAN": -151, "PBEsol": -81.2, "PBEsol on the mesh": -95.7}, "axial_b_MHz": {"HSE06": -42.0, "DD-PBE0": -37.6, "r²SCAN": -41.6, "PBEsol": -29.8, "PBEsol on the mesh": -33.0}, "principal_values_in_HSE06_MHz": [-208, -82.2, -81.8], "axis_of_b_in_HSE06": "0.71 -0.71 0.00"}, {"nucleus": "²⁹Si", "count": 1, "place_Å": "-3.99 3.99 -0.28", "from_the_nearest_atom_with_the_most_spin_Å": 5.72, "neighbours": "4 Si at 2.36 to 2.44 Å", "spin_on_each_atom": {"HSE06": 0.039, "DD-PBE0": 0.038, "r²SCAN": 0.042, "PBEsol": 0.035, "PBEsol on the mesh": 0.037}, "spin_in_its_sphere_in_HSE06": {"s": 0.008, "p": 0.012}, "isotropic_a_MHz": {"HSE06": -74.0, "DD-PBE0": -70.4, "r²SCAN": -75.9, "PBEsol": -65.4, "PBEsol on the mesh": -77.1}, "axial_b_MHz": {"HSE06": -3.83, "DD-PBE0": -3.62, "r²SCAN": -3.95, "PBEsol": -3.27, "PBEsol on the mesh": -3.25}, "principal_values_in_HSE06_MHz": [-81.7, -70.4, -70.0], "axis_of_b_in_HSE06": "0.57 -0.57 0.59"}, {"nucleus": "²⁹Si", "count": 1, "place_Å": "1.23 -1.22 -0.51", "from_the_nearest_atom_with_the_most_spin_Å": 3.02, "neighbours": "1 C at 1.80 Å and 3 Si at 2.33 to 2.44 Å", "spin_on_each_atom": {"HSE06": 0.016, "DD-PBE0": 0.016, "r²SCAN": 0.017, "PBEsol": 0.015, "PBEsol on the mesh": 0.015}, "spin_in_its_sphere_in_HSE06": {"s": 0.007, "p": 0.004, "d": 0.001}, "isotropic_a_MHz": {"HSE06": -69.2, "DD-PBE0": -67.2, "r²SCAN": -69.7, "PBEsol": -63.5, "PBEsol on the mesh": -59.5}, "axial_b_MHz": {"HSE06": -1.26, "DD-PBE0": -1.12, "r²SCAN": -1.15, "PBEsol": -0.9, "PBEsol on the mesh": -1.2}, "principal_values_in_HSE06_MHz": [-71.7, -68.4, -67.5], "axis_of_b_in_HSE06": "-0.56 0.56 0.61"}, {"nucleus": "²⁹Si", "count": 1, "place_Å": "-2.53 2.53 1.02", "from_the_nearest_atom_with_the_most_spin_Å": 3.36, "neighbours": "4 Si at 2.37 to 2.44 Å", "spin_on_each_atom": {"HSE06": 0.04, "DD-PBE0": 0.038, "r²SCAN": 0.036, "PBEsol": 0.035, "PBEsol on the mesh": 0.04}, "spin_in_its_sphere_in_HSE06": {"s": 0.006, "p": -0.002, "d": 0.005}, "isotropic_a_MHz": {"HSE06": -61.4, "DD-PBE0": -57.5, "r²SCAN": -61.4, "PBEsol": -50.5, "PBEsol on the mesh": -52.7}, "axial_b_MHz": {"HSE06": 2.5, "DD-PBE0": 1.92, "r²SCAN": 2.89, "PBEsol": 1.13, "PBEsol on the mesh": 1.2}, "principal_values_in_HSE06_MHz": [-65.4, -62.4, -56.4], "axis_of_b_in_HSE06": "0.67 -0.67 0.30"}, {"nucleus": "²⁹Si", "count": 1, "place_Å": "-1.21 1.22 -0.56", "from_the_nearest_atom_with_the_most_spin_Å": 2.71, "neighbours": "1 C at 1.81 Å and 3 Si at 2.32 to 2.44 Å", "spin_on_each_atom": {"HSE06": 0.019, "DD-PBE0": 0.019, "r²SCAN": 0.015, "PBEsol": 0.019, "PBEsol on the mesh": 0.021}, "spin_in_its_sphere_in_HSE06": {"s": 0.005, "p": -0.002, "d": 0.005}, "isotropic_a_MHz": {"HSE06": -45.2, "DD-PBE0": -42.9, "r²SCAN": -41.2, "PBEsol": -40.0, "PBEsol on the mesh": -34.3}, "axial_b_MHz": {"HSE06": -0.83, "DD-PBE0": -0.63, "r²SCAN": -1.18, "PBEsol": -0.41, "PBEsol on the mesh": -0.15}, "principal_values_in_HSE06_MHz": [-46.9, -44.7, -44.1], "axis_of_b_in_HSE06": "0.70 -0.70 -0.18"}, {"nucleus": "²⁹Si", "count": 2, "place_Å": "0.01 -2.78 3.88", "from_the_nearest_atom_with_the_most_spin_Å": 3.68, "neighbours": "4 Si at 2.32 to 2.36 Å", "spin_on_each_atom": {"HSE06": 0.027, "DD-PBE0": 0.026, "r²SCAN": 0.026, "PBEsol": 0.025, "PBEsol on the mesh": 0.026}, "spin_in_its_sphere_in_HSE06": {"s": 0.003, "p": 0.006, "d": 0.001}, "isotropic_a_MHz": {"HSE06": -23.1, "DD-PBE0": -19.3, "r²SCAN": -22.0, "PBEsol": -14.7, "PBEsol on the mesh": -19.3}, "axial_b_MHz": {"HSE06": -2.57, "DD-PBE0": -2.46, "r²SCAN": -2.65, "PBEsol": -2.25, "PBEsol on the mesh": -2.26}, "principal_values_in_HSE06_MHz": [-28.3, -21.1, -20.1], "axis_of_b_in_HSE06": "0.75 -0.31 0.59"}, {"nucleus": "²⁹Si", "count": 2, "place_Å": "-4.14 -1.37 5.22", "from_the_nearest_atom_with_the_most_spin_Å": 5.49, "neighbours": "4 Si at 2.33 to 2.36 Å", "spin_on_each_atom": {"HSE06": 0.009, "DD-PBE0": 0.009, "r²SCAN": 0.01, "PBEsol": 0.008, "PBEsol on the mesh": 0.009}, "spin_in_its_sphere_in_HSE06": {"s": 0.002, "p": 0.003}, "isotropic_a_MHz": {"HSE06": -20.6, "DD-PBE0": -21.6, "r²SCAN": -20.5, "PBEsol": -23.4, "PBEsol on the mesh": -19.0}, "axial_b_MHz": {"HSE06": -0.82, "DD-PBE0": -0.72, "r²SCAN": -0.79, "PBEsol": -0.56, "PBEsol on the mesh": -0.82}, "principal_values_in_HSE06_MHz": [-22.2, -19.8, -19.8], "axis_of_b_in_HSE06": "0.68 0.56 -0.48"}], "agreement_between_methods": {"about": "Each is against HSE06. The overlap is 1 − Σ|s − s′|/Σ(|s| + |s′|) over all atoms, and is 1 where their spins are the same. The counts and the mean are over the shells above that have a principal value of 5 MHz or more in HSE06, and the mean is of the changes' sizes, in the principal value whose axis lies nearest to that of HSE06's largest.", "DD-PBE0": {"overlap_of_the_atoms'_spins": 0.94, "shells_with_the_same_sign_of_a": "8 of 8", "same_strongest_shell": true, "mean_change_in_the_largest_principal_value_percent": 8}, "r²SCAN": {"overlap_of_the_atoms'_spins": 0.96, "shells_with_the_same_sign_of_a": "8 of 8", "same_strongest_shell": true, "mean_change_in_the_largest_principal_value_percent": 11}, "PBEsol": {"overlap_of_the_atoms'_spins": 0.85, "shells_with_the_same_sign_of_a": "8 of 8", "same_strongest_shell": true, "mean_change_in_the_largest_principal_value_percent": 21}}, "host_crystal": {"space_group": "Fd-3m", "primitive_cell_Å": ["0.0000 2.7221 -2.7221", "-2.7221 -2.7221 0.0000", "0.0000 2.7221 2.7221"], "supercell_matrix": [[-3, -6, -3], [-3, 0, 3], [-3, 0, -3]], "nearest_image_Å": 16.3}, "run_times": ["a rough start in PBEsol or PBEsol+U, an HSE06 relaxation, and the couplings in HSE06 and then in the three other methods, and in PBEsol on a mesh, in VASP (217 atoms): 6,029 s on 32 vCPUs (AMD EPYC)."]}